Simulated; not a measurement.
{"formula": "MgTiPt14", "space_group": "P4/mmm", "property": "relaxed structure and formation energy", "method": {"name": "r²SCAN", "program": "our DFT code", "known_error": "On alloys and other crystals with few anions or none in our tests, it missed measured formation enthalpies by 0.05 eV per atom and volumes by 1.5% on average. Its competing phases and elements may have used any of our builds. Put on one zero, their energies agreed within 0.13 meV per atom in nine of ten, but about one magnetic run in fifty ended in another state."}, "notes": ["A learned potential took the relaxation's first steps, and DFT finished it. No distortion of lower symmetry was looked for, except any that an order of spins or orbitals brings, so the crystal may be unstable against one.", "The values with spin–orbit coupling rest on a further run, with no atom moved. All the others leave it out. In our tests on six compounds, our DFT code and VASP differed by 0.01 eV per atom on average in the coupling's effect on the formation energy.", "The hull is built from a list of measured and predicted phases of these elements, in the same method. Most of those were relaxed by a learned potential and then loosely by DFT, which in a few left the potential's cell as it was.", "In our tests the cohesive energies of 22 transition metals missed by 0.4 eV per atom on average, and a compound carries its elements' errors in proportion.", "The states at the Fermi level are averaged over about 0.1 eV.", "A label such as Pt1 counts that element's sites, in the structure's order.", "The formation energy is relative to hcp Mg, ω-Ti (lower in r²SCAN than its usual form) and fcc Pt.", "Our list of phases has no other structure of this formula, so none was compared."], "values": {"formation_energy_eV_per_atom": -0.404, "energy_above_hull_meV_per_atom": 40, "cohesive_energy_eV_per_atom": 5.77, "band_gap_eV": 0.0, "states_at_fermi_level_per_eV_per_atom": 1.05, "unenhanced_sommerfeld_coefficient_mJ_per_K2_per_mol_of_atoms": 2.49, "density_g_per_cm3": 19.15, "volume_Å3_per_atom": 15.19, "magnetic_order": "none", "formation_energy_with_spin_orbit_eV_per_atom": -0.388, "band_gap_with_spin_orbit_eV": 0.0, "states_at_fermi_level_with_spin_orbit_per_eV_per_atom": 1.02, "dimensions_of_bonding": 3, "is_polar": false, "nearest_neighbours_Å": {"Pt–Pt": 2.74, "Ti–Pt": 2.74, "Mg–Pt": 2.76}, "neighbours": {"Mg": "12 Pt (8 at 2.76 and 4 at 2.77 Å) [cuboctahedron]", "Ti": "12 Pt (8 at 2.74 and 4 at 2.77 Å) [cuboctahedron]", "Pt1, Pt2 and Pt3": "12 Pt at 2.77 to 2.83 Å [cuboctahedron]", "Pt4": "8 Pt at 2.75 Å, 2 Mg at 2.77 Å and 2 Ti at 2.77 Å [cuboctahedron]", "Pt5": "1 Ti at 2.74 Å, 10 Pt at 2.74 to 2.83 Å and 1 Mg at 2.76 Å [cuboctahedron]"}, "shortest_distances_of_other_pairs_Å": {"Mg–Ti": 3.91}, "lowest_mixture_of_other_formulas": [{"formula": "TiPt8", "space_group": "I4/mmm", "share_of_atoms": 0.536, "formation_energy_eV_per_atom": -0.487, "structure_is_from": "the Materials Project"}, {"formula": "MgPt7", "space_group": "Fm-3m", "share_of_atoms": 0.405, "formation_energy_eV_per_atom": -0.348, "structure_is_from": "the Materials Project"}, {"formula": "Mg4TiPt15", "space_group": "P4/mmm", "share_of_atoms": 0.059, "formation_energy_eV_per_atom": -0.702, "structure_is_by_analogy": true}], "energy_above_that_mixture_meV_per_atom": 40}, "structure": {"cell": {"a": 5.53, "c": 7.947}, "sites": [["Mg", "1a", 0, 0, 0], ["Ti", "1c", 0.5, 0.5, 0], ["Pt", "1b", 0, 0, 0.5], ["Pt", "1d", 0.5, 0.5, 0.5], ["Pt", "2e", 0, 0.5, 0.5], ["Pt", "2f", 0, 0.5, 0], ["Pt", "8r", 0.2519, 0.2519, 0.2439]], "relaxed_in": "r²SCAN", "before_relaxation": {"source": "a calculated one from the Alexandria database", "space_group": "P4/mmm", "cell": {"a": 5.609, "c": 7.896}, "sites": [["Mg", "1a", 0, 0, 0], ["Ti", "1c", 0.5, 0.5, 0], ["Pt", "1b", 0, 0, 0.5], ["Pt", "1d", 0.5, 0.5, 0.5], ["Pt", "2e", 0, 0.5, 0.5], ["Pt", "2f", 0, 0.5, 0], ["Pt", "8r", 0.2523, 0.2523, 0.2445]]}}, "notes_on_the_results": {"notes": ["No lower state came from starting with parallel or opposed spins."]}, "run_times": {"relaxation_and_ground_state": ["The learned potential PET-MAD, first guess at the structure, which DFT may not use (16 atoms): 14 s on 4 vCPUs (Intel Xeon).", "Our DFT code, r²SCAN single point, 20 runs (16 atoms): from 16 s (150 k-points, light settings) to 98 s (150 k-points, spin-polarised, light settings) on 4 vCPUs (Intel Xeon), summing to 18 min.", "Our DFT code, r²SCAN single point, 3 runs (16 atoms): from 21 s (150 k-points, spin-polarised, light settings) to 28 s (864 k-points) on 16 vCPUs (Intel Xeon), summing to 74 s.", "Our DFT code, r²SCAN relaxation (16 atoms, 150 k-points, 4 steps): 16 s on 16 vCPUs (Intel Xeon).", "Our DFT code, r²SCAN single point with band energies (16 atoms, 245 k-points, bands at 100 k-points): 22 s on 16 vCPUs (Intel Xeon).", "Our DFT code, r²SCAN single point with density of states (16 atoms, 72 k-points, 576-point k-mesh for the density of states): 10 s on 16 vCPUs (Intel Xeon).", "Our DFT code, r²SCAN+SOC single point with density of states (16 atoms, 72 k-points, 576-point k-mesh for the density of states): 50 s on 16 vCPUs (Intel Xeon).", "Together these used 2.0 vCPU-hours."]}}